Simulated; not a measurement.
{"formula": "HgBeSe2", "space_group": "I-42d", "property": "point defect", "of": {"defect": "Br on Se's site"}, "method": {"name": "HSE06 supercell at one k-point, with the atoms held where r²SCAN left them after a search in PBEsol, and corrected for its size", "program": "VASP 6.6.1, with our DFT code for the band gap and the permittivities, and pydefect 0.10.1 for the correction"}, "notes": ["Charges from +1 to −1 were calculated, in a supercell of 48 atoms whose images lie 10.6 Å apart. There, at one mean-value k-point, away from Γ, VASP relaxed twelve defect structures with PBEsol, and then, with r²SCAN, the best at each charge that the defect held. A relaxation stops, often at its first step in the second functional, once it is predicted to gain under 4 meV more in the first or 8 meV in the second, and that gain is counted. One that runs out of steps may have up to 50 meV left. The size correction (after Kumagai and Oba) uses a static permittivity of 14.3 to 17.9 by axis.", "Only the nearest neighbours are listed, so longer bonds may be left out.", "A shallow level's depth isn't the hybrid's own, since the model takes its mass and permittivity from the study in r²SCAN.", "The remaining notes are on the crystal's structure and ground state.", "The gap in r²SCAN is typically 20 to 30% too narrow, by our tests."], "structure": {"cell": {"a": 5.743, "c": 10.849}, "sites": [["Hg", "4a", 0, 0, 0], ["Be", "4b", 0, 0, 0.5], ["Se", "8d", 0.3128, 0.25, 0.125]], "relaxed_in": "r²SCAN", "starting_structure": "a calculated one from the Alexandria database"}, "values": {"host_band_gap_eV": 1.86, "stable_charges": [1, 0], "transition_levels": [{"charges": "+1/0", "above_valence_band_eV": 1.86, "below_conduction_band_eV": 0.0, "kind": "shallow donor"}]}, "ground_state": {"method": "r²SCAN", "program": "our DFT code", "energy_above_hull_meV_per_atom": 30, "magnetic_order": "none"}, "notes_on_the_results": {"notes": ["VASP then ran HSE06 on two of the defect's structures and on the perfect cell, with the atoms held. Those are the states that were stable in r²SCAN or might become so, and the hybrid hasn't tested any other charge. The valence-band top is the perfect cell's highest level, moved by r²SCAN's step from its k-point to the true top, and the gap of 1.9 eV is HSE06's by our DFT code. These values leave out spin–orbit coupling, which narrows the ground state's gap by 0.08 eV.", "As the Fermi level rises through the gap, the defect's charge goes from +1 to 0. (+1/0) is shallow: no deeper state of its electron was found, and a hydrogen-like model with a calculated band mass of 0.16 free-electron masses binds it by under 0.01 eV. No negative state was found to be stable in the gap.", "Counting from the valence-band top, the study from r²SCAN's energies, in the same gap, has (+1/0) shallow, under 0.01 eV from the conduction-band bottom by a hydrogen-like model.", "At a charge of +1, it has 2 Be at 2.33 Å and 2 Hg at 3.09 to 3.15 Å, where Se had 2 Be at 2.25 Å and 2 Hg at 2.67 Å.", "At a charge of −1 the extra electrons spread widely from each of the search's usual starting structures that settled in PBEsol, whose conduction band lies too low. So four distorted starting structures were relaxed again at a k-point where that band lies 0.38 eV higher. The lowest structure that kept those electrons localised was relaxed in r²SCAN at the usual k-point, and kept them there too."], "on_the_method": {"known_error": "Twenty donors' levels were 0.13 eV from measured ones on average, but the eight deeper than 0.1 eV were 0.3 off and the worst 1.2."}}, "run_times": {"this_property": ["Our DFT code, r²SCAN single point (8 atoms, 75 k-points): 6 s on 4 vCPUs (AMD EPYC).", "Our DFT code, HSE06 single point with band energies (8 atoms, 75 k-points, bands at 1 k-point): 32 s on 16 vCPUs (AMD EPYC).", "Our DFT code, r²SCAN single point with band energies (8 atoms, 5×5×5 k-mesh, bands at 4 k-points): 8 s on 4 vCPUs (AMD EPYC).", "Our DFT code, r²SCAN DFPT Γ-point phonons, permittivity and Born charges with their ground state (8 atoms, 147 k-points, further k-points of its own for the field's response): 46 s on 16 vCPUs (AMD EPYC).", "pydefect, finite-size charge corrections, 18 runs: 1 to 4 s each on 4 vCPUs, summing to 37 s.", "Its runs, timed or not, include those on the perfect crystal, and the semilocal search for the defect's structures."]}}